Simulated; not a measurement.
{"formula": "Pd7AuAs2", "space_group": "I4/mmm", "property": "electric field gradients and quadrupole couplings", "method": {"name": "r²SCAN", "program": "dft", "known_error": "These runs use's own PAW data, which differ from the ground state's."}, "notes": ["The gradients are for atoms at rest. Vzz is the tensor's principal value of largest size. A coupling is the size of eQVzz/h, for the isotope's tabulated quadrupole moment Q (Stone, IAEA, INDC(NDS)-0833, 2021). A site's number counts its element's sites in the structure's order.", "Spin–orbit coupling is left out, which can move the gradients at and beside Au. In our tests it moved some heavy elements' by next to nothing, and Bi's in Bi₂Se₃ by over half."], "caution": "Some of these results are doubtful; see the notes after them.", "structure": {"cell": {"a": 4.024, "c": 20.051}, "sites": [["Pd", "2a", 0, 0, 0], ["Pd", "4d", 0, 0.5, 0.25], ["Pd", "8g", 0, 0.5, 0.1004], ["Au", "2b", 0, 0, 0.5], ["As", "4e", 0, 0, 0.1711]], "relaxed_in": "r²SCAN", "starting_structure": "a calculated one from the Alexandria database"}, "values": {"sites": {"Pd1": {"Vzz_1e21_V_per_m2": null}, "Pd2": {"Vzz_1e21_V_per_m2": null}, "Pd3": {"Vzz_1e21_V_per_m2": null}, "Au": {"Vzz_1e21_V_per_m2": 1.95, "asymmetry": 0.0, "Vzz_axis": "along c", "isotope": "197Au", "quadrupole_coupling_size_MHz": 25.8, "highest_NQR_line_MHz": 12.9}, "As": {"Vzz_1e21_V_per_m2": -0.74, "asymmetry": 0.0, "isotope": "75As", "quadrupole_coupling_size_MHz": 5.59, "highest_NQR_line_MHz": 2.79}}}, "ground_state": {"method": "r²SCAN", "program": "dft", "energy_above_hull_meV_per_atom": 30, "magnetic_order": "none"}, "notes_on_the_results": {"notes": ["In 10²¹ V/m², Vzz comes out as +1.59 (asymmetry 0.00) at Pd1, −0.22 (asymmetry 0.00) at Pd2 and −3.71 (asymmetry 0.53) at Pd3. That isn't given as a value, since it's what is left of large parts that cancel, on which our codes have disagreed.", "At Au, a coarser mesh of k-points changes the gradient by 8%.", "By Löwdin's projections in the DFT code, Au's d orbitals hold 9.74 electrons, and dxy + dx²−y² − (dxz + dyz)/2 − dz² is +0.01, with z along the axis of Vzz. These counts move charge from anions to cations, so they compare only between sites with like neighbours, and to about 0.03 electron. A positive imbalance makes Vzz more positive, but uneven p orbitals, which aren't counted, often outweigh it.", "The gradient at Au is less sure than the known error says. Those of linear gold(I) were 11 to 38% too small, and those of square-planar gold(III) up to 1.9 mm/s off, most of all where the measured one is near zero.", "At As, a coarser mesh of k-points may change the gradient by up to a quarter, or by 0.04 × 10²¹ V/m² where it is small."]}, "run_times": {"this_property": ["r²SCAN single point with electric field gradients (10 atoms, 2,700 k-points): 2.2 min on 4 vCPUs (Intel Xeon).", "r²SCAN single point with electric field gradients on a coarser k-mesh as a check (10 atoms, 1,152 k-points): 84 s on 4 vCPUs (Intel Xeon).", "r²SCAN single point (10 atoms, 576 k-points): 28 s on 4 vCPUs (AMD EPYC).", "Together these used 16 vCPU-minutes."]}}